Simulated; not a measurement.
{"formula": "BaPd4Sn2", "space_group": "I4/mcm", "property": "relaxed structure and formation energy", "method": {"name": "r²SCAN", "program": "dft", "known_error": "On alloys and other crystals with few anions or none in our tests, it missed measured formation enthalpies by 0.05 eV per atom and volumes by 1.5% on average. Its competing phases and elements may have used any of our builds. Put on one zero, their energies agreed within 0.13 meV per atom in nine of ten, but about one magnetic run in fifty ended in another state."}, "notes": ["A learned potential took the relaxation's first steps, and DFT finished it. No distortion of lower symmetry was looked for, except any that an order of spins or orbitals brings, so the crystal may be unstable against one.", "The values with spin–orbit coupling rest on a further run, with no atom moved. All the others leave it out.", "The hull is built from a list of measured and predicted phases of these elements, in the same method. Most of those were relaxed by a learned potential and then loosely by DFT, which in a few left the potential's cell as it was.", "In our tests the cohesive energies of 22 transition metals missed by 0.4 eV per atom on average, and a compound carries its elements' errors in proportion.", "The states at the Fermi level are averaged over about 0.1 eV.", "The formation energy is relative to bcc Ba, fcc Pd (ferromagnetic in r²SCAN, unlike the real metal; the moments lower that metal by about 10 meV per Pd atom) and grey Sn.", "Our list of phases has no other structure of this formula, so none was compared.", "r²SCAN puts grey tin, the reference for Sn, about 0.1 eV per atom too far below white tin, the metal (against the real difference in Mehl et al., arXiv:2010.07168). So a metal's formation energy can be about 0.1 eV too high for each Sn atom, as our fit to measured intermetallics also finds, with a wide scatter. That changes its energy above the hull only where elemental Sn is a competing phase."], "values": {"formation_energy_eV_per_atom": -0.661, "energy_above_hull_meV_per_atom": 0, "cohesive_energy_eV_per_atom": 4.23, "band_gap_eV": 0.0, "states_at_fermi_level_per_eV_per_atom": 0.42, "unenhanced_sommerfeld_coefficient_mJ_per_K2_per_mol_of_atoms": 0.98, "density_g_per_cm3": 9.07, "volume_Å3_per_atom": 20.94, "magnetic_order": "none", "formation_energy_with_spin_orbit_eV_per_atom": -0.656, "band_gap_with_spin_orbit_eV": 0.0, "states_at_fermi_level_with_spin_orbit_per_eV_per_atom": 0.42, "dimensions_of_bonding": 3, "is_polar": false, "nearest_neighbours_Å": {"Pd–Pd": 2.74, "Pd–Sn": 2.78, "Ba–Pd": 3.28}, "neighbours": {"Ba": "8 Pd at 3.28 Å, 8 Sn at 3.81 Å and 2 Ba at 4.20 Å", "Pd": "4 Pd (1 at 2.74, 2 at 2.84 and 1 at 2.87 Å), 4 Sn (1 at 2.78 and 3 at 2.83 Å) and 2 Ba at 3.28 Å", "Sn": "8 Pd (2 at 2.78 and 6 at 2.83 Å), 1 Sn at 3.55 Å and 4 Ba at 3.81 Å"}, "lowest_mixture_of_other_formulas": [{"formula": "BaPd2Sn", "space_group": "Pmmn", "share_of_atoms": 0.571, "formation_energy_eV_per_atom": -0.755, "structure_is_from": "Alexandria"}, {"formula": "Pd2Sn", "space_group": "Pnma", "share_of_atoms": 0.429, "formation_energy_eV_per_atom": -0.528, "structure_is_from": "the Materials Project"}], "energy_above_that_mixture_meV_per_atom": -3}, "structure": {"cell": {"a": 8.358, "c": 8.395}, "sites": [["Ba", "4a", 0, 0, 0.25], ["Pd", "16l", 0.1456, 0.6456, 0.1632], ["Sn", "8h", 0.3498, 0.8498, 0]], "relaxed_in": "r²SCAN", "before_relaxation": {"source": "a calculated one from the Alexandria database", "space_group": "I4/mcm", "cell": {"a": 8.445, "c": 8.456}, "sites": [["Ba", "4a", 0, 0, 0.25], ["Pd", "16l", 0.146, 0.646, 0.1637], ["Sn", "8h", 0.3504, 0.8504, 0]]}}, "notes_on_the_results": {"notes": ["The relaxed crystal is itself among the listed phases, one from Alexandria.", "No lower state came from starting with parallel spins."]}, "run_times": {"relaxation_and_ground_state": ["The learned potential PET-MAD, first guess at the structure, which DFT may not use (14 atoms): 10 s on 4 vCPUs (Intel Xeon).", "r²SCAN single point, 5 runs (14 atoms): from 12 s (5×5×5 k-mesh, light settings) to 22 s (7×7×7 k-mesh) on 4 vCPUs (AMD EPYC), summing to 84 s.", "r²SCAN relaxation, 2 runs (14 atoms): 9 s (5×5×5 k-mesh, 5 steps) and 19 s (7×7×7 k-mesh, 4 steps) on 16 vCPUs (AMD EPYC).", "r²SCAN single point with band energies (14 atoms, 192 k-points, bands at 94 k-points): 22 s on 16 vCPUs (AMD EPYC).", "r²SCAN single point with density of states (14 atoms, 4×4×4 k-mesh, 8×8×8 k-mesh for the density of states): 11 s on 16 vCPUs (AMD EPYC).", "r²SCAN+SOC single point with density of states (14 atoms, 4×4×4 k-mesh, 8×8×8 k-mesh for the density of states): 32 s on 16 vCPUs (AMD EPYC).", "Together these used 31 vCPU-minutes."]}}